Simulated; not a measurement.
{"formula": "Ba4Pt2Bi5", "space_group": "P2/m", "property": "plasma frequency and Fermi velocity", "method": {"name": "r²SCAN+rVV10", "program": "The DFT code and BoltzTraP2 26.3.1", "known_error": "In our tests on 28 metals, its plasma frequencies missed the measured ones by 13% in the median and were mostly too high, most of all in the magnets Fe and FeSn, at 1.7 and 2.6 times the measured."}, "notes": ["BoltzTraP2 interpolated the bands from 1083 irreducible k-points. The sums over the Fermi surface are at 300 K, without spin–orbit coupling. The plasma frequency is Drude's, unscreened. All electrons are taken to have one mean free path λ, which isn't calculated. Correlations that make electrons heavier are left out."], "values": {"plasma_frequency_eV": 2.69, "rms_fermi_velocity_1e5_m_per_s": 5.2, "resistivity_times_mean_free_path_1e-16_ohm_m2": 37.4, "lowest_plasma_frequency_eV": 2.03, "highest_plasma_frequency_eV": 3.63, "resistivity_times_mean_free_path_along_best_axis_1e-16_ohm_m2": 22.6, "resistivity_times_mean_free_path_along_worst_axis_1e-16_ohm_m2": 56.6}, "structure": {"cell": {"a": 8.013, "b": 4.965, "c": 9.451, "beta": 90.48}, "sites": [["Ba", "2m", 0.2632, 0, 0.4013], ["Ba", "2m", 0.279, 0, 0.8655], ["Pt", "2n", 0.4157, 0.5, 0.6187], ["Bi", "1b", 0, 0.5, 0], ["Bi", "2n", 0.0786, 0.5, 0.6559], ["Bi", "2n", 0.3891, 0.5, 0.137]], "relaxed_in": "r²SCAN+rVV10", "starting_structure": "a calculated one from the Alexandria database"}, "ground_state": {"method": "r²SCAN+rVV10", "program": "dft", "energy_above_hull_meV_per_atom": 44, "magnetic_order": "none"}, "notes_on_the_results": {"notes": ["The plasma frequency is 3.63 eV along [101], 2.12 at 8° from [10−1] and 2.03 along b, with a root mean square of 2.69. On their own k-mesh, these sums have 0.35 states per eV and atom at the Fermi level.", "The resistivity times λ is 22.6 × 10⁻¹⁶ Ω m² at 3° from [101], 54.9 at 6° from [10−1] and 56.6 along b, with a harmonic mean of 37.4."]}, "run_times": {"this_property": ["r²SCAN+rVV10 single point with band energies, 7 runs (11 atoms, 120 k-points): from 14 s (bands at 155 k-points) to 60 s (bands at 1,083 k-points) on 16 vCPUs (AMD EPYC), summing to 3.5 min.", "BoltzTraP2, band interpolation and Boltzmann transport, 4 runs (11 atoms, 5 bands): from 4 s (63 irreducible k-points) to 7 s (1,083 irreducible k-points) on 4 vCPUs (AMD EPYC), summing to 19 s.", "Together these used 58 vCPU-minutes."]}}